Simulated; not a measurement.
{"formula": "Y2FeCo3", "space_group": "P6_3/mmc", "property": "relaxed structure and formation energy", "method": {"name": "r²SCAN", "program": "dft", "known_error": "On magnetic metals in our tests, it missed measured formation enthalpies by 0.08 eV per atom and volumes by 2% on average. Its competing phases and elements may have used any of our builds. Put on one zero, their energies agreed within 0.13 meV per atom in nine of ten, but about one magnetic run in fifty ended in another state."}, "notes": ["A learned potential took the relaxation's first steps, and DFT finished it. No distortion of lower symmetry was looked for, except any that an order of spins or orbitals brings, so the crystal may be unstable against one.", "The hull is built from a list of measured and predicted phases of these elements, in the same method. Most of those were relaxed by a learned potential and then loosely by DFT, which in a few left the potential's cell as it was.", "In our tests the cohesive energies of 22 transition metals missed by 0.4 eV per atom on average, and a compound carries its elements' errors in proportion.", "The states at the Fermi level are averaged over about 0.1 eV.", "The formation energy is relative to hcp Y (ferromagnetic in r²SCAN, unlike the real metal; the moments lower that metal by about 40 meV per Y atom), ferromagnetic bcc Fe and ferromagnetic fcc Co (lower in r²SCAN than its usual form).", "r²SCAN puts the magnetic metals Cr, Fe and Co too low in energy beside many of their compounds, so one that has been made can seem unstable, most of all where that element is among its competing phases. In our tests, the formation energies of CoSb, Co₂P, Zr₂Co, HfCo₂, FeGe, FeSi and Cr₃Si lay about 0.1 to 0.2 eV per atom above measured ones, but those of Pt's alloys with Cr or Fe (CrPt₃, FePt, FePt₃ and Fe₃Pt) lay about as far below.", "r²SCAN can give a metal moments that are too large, or that the real one lacks, and can choose the wrong order."], "values": {"formation_energy_eV_per_atom": -0.068, "energy_above_hull_meV_per_atom": 83, "cohesive_energy_eV_per_atom": 4.58, "band_gap_eV": 0.0, "states_at_fermi_level_per_eV_per_atom": 0.84, "unenhanced_sommerfeld_coefficient_mJ_per_K2_per_mol_of_atoms": 1.97, "density_g_per_cm3": 7.13, "volume_Å3_per_atom": 15.94, "magnetic_order": "ferromagnetic", "kind_of_order_is_decided_in_this_method": true, "net_moment_μB_per_formula_unit": 5.8, "dimensions_of_bonding": 3, "is_polar": false, "nearest_neighbours_Å": {"Fe–Co": 2.53, "Y–Co": 2.95}, "neighbours": {"Y": "9 Co (3 at 2.95 and 6 at 3.03 Å), 3 Fe at 3.04 Å and 4 Y (1 at 3.11 and 3 at 3.16 Å)", "Fe": "6 Co at 2.53 Å and 6 Y at 3.04 Å [icosahedron]", "Co": "2 Fe at 2.53 Å, 4 Co (2 at 2.59 and 2 at 2.61 Å) and 6 Y (2 at 2.95 and 4 at 3.03 Å) [icosahedron]"}, "lowest_mixture_of_other_formulas": [{"formula": "YCo", "space_group": "R-3m", "share_of_atoms": 0.667, "formation_energy_eV_per_atom": -0.116, "structure_is_from": "the Materials Project"}, {"formula": "FeCo", "space_group": "Pm-3m", "share_of_atoms": 0.333, "formation_energy_eV_per_atom": -0.219, "structure_is_from": "the Materials Project"}], "energy_above_that_mixture_meV_per_atom": 83}, "structure": {"cell": {"a": 5.193, "c": 8.19}, "sites": [["Y", "4f", "1/3", "2/3", 0.0603], ["Fe", "2a", 0, 0, 0], ["Co", "6h", 0.8341, 0.6682, 0.25]], "relaxed_in": "r²SCAN", "before_relaxation": {"source": "a calculated one from the Alexandria database", "space_group": "P6_3/mmc", "cell": {"a": 5.187, "c": 8.111}, "sites": [["Y", "4f", "1/3", "2/3", 0.0614], ["Fe", "2a", 0, 0, 0], ["Co", "6h", 0.8338, 0.6676, 0.25]]}}, "notes_on_the_results": {"notes": ["Another structure of this formula, one built by analogy with a form of Tb₂FeCo₃, in space group R-3m, lies 21 meV per atom below the crystal. That structure has a formation energy of −0.089 eV per atom and 15.7 Å³ per atom, and is listed with 6 atoms in its primitive cell. On its own mesh of k-points, that structure's gap is zero in r²SCAN."]}, "run_times": {"relaxation_and_ground_state": ["The learned potential PET-OMat, first guess at the structure, which DFT may not use (12 atoms): 7 s on 4 vCPUs (AMD EPYC).", "r²SCAN single point, 2 runs (12 atoms, spin-polarised): 26 s (75 k-points) and 47 s (320 k-points, light settings) on 4 vCPUs (AMD EPYC).", "r²SCAN relaxation, 3 runs (spin-polarised): from 15 s (12 atoms, 245 k-points, 6 steps) to 82 s (24 atoms, 108 k-points, 11 steps) on 16 vCPUs (AMD EPYC), summing to 2.9 min.", "r²SCAN single point, 5 runs: from 12 s (12 atoms, 320 k-points, light settings) to 53 s (24 atoms, 24 k-points, spin-polarised) on 4 vCPUs, summing to 2.4 min.", "r²SCAN single point, 10 runs (spin-polarised): from 9 s to 56 s (both of those: 12 atoms, 320 k-points, light settings) on 16 vCPUs (AMD EPYC), summing to 4.9 min.", "r²SCAN relaxation, 2 runs (12 atoms, spin-polarised): 61 s (320 k-points, 5 steps) and 2.2 min (245 k-points, 10 steps) on 16 vCPUs (AMD EPYC).", "r²SCAN single point with band energies (12 atoms, 600 k-points, bands at 125 k-points, spin-polarised): 26 s on 16 vCPUs (AMD EPYC).", "Together these used 3.3 vCPU-hours."]}}